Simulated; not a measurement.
{"material": "amorphous C₅₁Si₄₀N₉ at 2.881 g/cm³", "family": "covalent amorphous films", "design": {"base": "C", "second": "N", "second_percent": 9, "third": "Si", "third_percent": 40, "fourth": null, "fourth_percent": 0, "packing": 105}, "nominal_atomic_percent": {"C": 51.0, "N": 9.0, "Si": 40.0}, "method": "Learned potentials (NEPs) cooled 6 melts of about 100 atoms (starting temperature 4100 to 4700 K) at 9.7 to 37 K/ps, at the design's density. Of several coolings of each, the amorphous one of lowest energy was annealed by the learned potential PET-MAD. The amorphous ones were 6 from NEP89. r²SCAN+rVV10 then relaxed each glass's atoms at 0 K. Springs hindered gas molecules from forming while it was hot, and where there is Si they also hinder any O from bonding to C or H. The density is an input. So fast a quench leaves far more dangling bonds than a real film has, and the composition may really crystallise or unmix. VASP then calculated the cells in r²SCAN+rVV10 at one k-point, without spin. A cell counts as relaxed if no force is over 0.15 eV/Å. A learned potential proposes how the ions follow a strain or a field, and directions in which it slides are pinned. That can leave one cell's modulus a fifth too high. The moduli are Voigt's averages, an upper bound. Neighbours are counted within 0.4 Å of the sum of their covalent radii but not across four-membered rings, and their means are over the atoms other than hydrogen. The mean bond length averages each kind of bond's median, and leaves out bonds to hydrogen. The formation energy is from the elements' crystals and molecules, whose runs had their own cutoff and k-meshes, with no correction. The electrons' responses are plain r²SCAN's. The spectrum is of independent electrons on a finer mesh, with the empty bands raised by HSE06's shift. The index is at 633 nm, from ε∞ in a finite field, with that spectrum's dispersion. A defect's absorption can pull a cell's index below √ε∞.", "check_against_measurements": {"summary": "Against measurements on deposited films, at their measured densities, this method's mean error, and its root-mean-square error in a change, were: Young's modulus 15% high and 31% (9 cases, and 4 with no value); index 31% high and 76% (10 cases, and 7 with no value); dielectric constant κ 4% low and 23% (13 cases, and 1 with no value). Over amorphous materials of all sorts, they were 1% high and 2% for 50 bond lengths, and 1% high and 13% for 53 coordination numbers. The index did no better than predicting no change. No formation energy or thermal conductivity was compared.", "properties": {"Young's modulus": {"bar": "missed, with an error in a change of 31%, against a bar of 22% and 143% for predicting no change", "least_change_taken_as_resolved": "37%"}, "dielectric constant κ": {"bar": "missed, with an error in a change of 23%, against a bar of 15% and 40% for predicting no change", "least_change_taken_as_resolved": "27%"}, "mean bond length": {"bar": "missed, with an error in a change of 2.7% among films, against a bar of 2% and 22% for predicting no change", "least_change_taken_as_resolved": "4%"}, "mean coordination number": {"bar": "missed, with an error in a change of 13% (15% among films), against a bar of 10% and 69% for predicting no change", "least_change_taken_as_resolved": "17%"}}, "failed": {"refractive index": "an error in a change of 76%, against a bar of 3.5% and 18% for predicting no change"}}, "caution": "Some of these results are doubtful; see the notes after them.", "density_g_per_cm3": {"mean": 2.881, "standard_error": 0.0, "cells": 6}, "youngs_modulus_gpa": {"mean": 292.888, "standard_error": 3.958, "cells": 6}, "mean_coordination": {"mean": 3.736, "standard_error": 0.014, "cells": 6}, "mean_bond_length_angstrom": {"mean": 1.818, "standard_error": 0.002, "cells": 6}, "formation_energy_ev_per_atom": {"mean": 0.136, "standard_error": 0.016, "cells": 6}, "pressure_gpa": {"mean": -0.458, "standard_error": 0.681, "cells": 6}, "reuss_lower_bound_on_youngs_modulus_gpa": 287.982, "neighbours": {"C": {"C": {"number": 1.167, "median_distance_angstrom": 1.486}, "Si": {"number": 2.449, "median_distance_angstrom": 1.892}}, "N": {"C": {"number": 0.056, "median_distance_angstrom": 1.527}, "Si": {"number": 2.981, "median_distance_angstrom": 1.754}}, "Si": {"C": {"number": 3.126, "median_distance_angstrom": 1.892}, "N": {"number": 0.674, "median_distance_angstrom": 1.754}, "Si": {"number": 0.234, "median_distance_angstrom": 2.371}}}, "notes_on_the_results": {"remarks": ["Cell 1 gave no response to a field. Its gap in r²SCAN is under 0.25 eV, which is too narrow for a finite field.", "Cell 2 gave no response to a field. Its gap in r²SCAN is under 0.25 eV, which is too narrow for a finite field.", "Cell 3 gave no ions' response. The learned potential, which proposes the ions' moves, kept sliding into other minima.", "Cell 4 gave no response to a field. Its ε∞ was very uneven or far too large, as a level in the gap can make it, and is left out.", "Cell 3's response to a field is kept, but is doubtful. Its gap in r²SCAN is under 0.25 eV on the spectrum's finer mesh, and defect levels often inflate such a cell's ε∞, which here is 10.3.", "HSE06's highest filled and lowest empty levels at Γ, which may be a defect's, lie 0.43, 0.28, 0.75, 0.73 eV apart in the cells. It puts the six levels on each side of the gap 0.57 eV further apart, on average, than r²SCAN does."]}, "run_times": ["melt and quenches on learned NEPs in LAMMPS, and an anneal on PET-MAD-S 1.6, 6 runs (97 to 103 atoms): 2,585 to 5,963 s each on 4 vCPUs (AMD EPYC, Intel Xeon).", "r²SCAN+rVV10 relaxation in VASP, 6 runs (97 to 103 atoms): 275 to 512 s each on 16 vCPUs (AMD EPYC).", "r²SCAN response to a field in VASP, with no result, 2 runs: 47 to 49 s each on 16 vCPUs (AMD EPYC).", "r²SCAN+rVV10 elastic constants in VASP, 6 runs (97 to 103 atoms): 578 to 1,117 s each on 16 vCPUs (AMD EPYC).", "HSE06 levels in VASP, 4 runs (97 to 103 atoms): 46 to 125 s each on 16 vCPUs (AMD EPYC, Intel Xeon).", "r²SCAN optical spectrum in VASP, 4 runs (97 to 103 atoms): 262 to 653 s each on 16 vCPUs (AMD EPYC, Intel Xeon).", "r²SCAN response to a field in VASP, 2 runs (97 to 103 atoms): 964 to 1,811 s each on 16 vCPUs (AMD EPYC).", "r²SCAN+rVV10 force constants in VASP, with no result: 394 s on 16 vCPUs (AMD EPYC).", "r²SCAN+rVV10 force constants in VASP (103 atoms): 861 s on 16 vCPUs (Intel Xeon)."]}